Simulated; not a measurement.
{"title": "Sb in place of Si, by its depth in H-covered Si(110)", "sort": "surface segregation", "process": "epitaxy on Si from the vapour, or its doping, pretreatment or contamination", "equation": "Sb (deep) + Si (shallow) → Sb (shallow) + Si (deep)", "surface": "H-covered Si(110): unreconstructed. Each dangling bond bears H.", "series": [{"series": "surface segregation, as the dopant changes (crystal: Si; face: (110); cover: H)", "what_changes": "the dopant", "here": "Sb"}, {"series": "surface segregation, as the face changes (dopant: Sb; crystal: Si; cover: H)", "what_changes": "the face", "here": "(110)"}, {"series": "surface segregation, as the crystal changes (dopant: Sb; face: (110); cover: H)", "what_changes": "the crystal", "here": "Si"}, {"series": "surface segregation, as the cover changes (dopant: Sb; crystal: Si; face: (110))", "what_changes": "the cover", "here": "H"}], "method": {"slab": "The slab has 9 atomic layers, and was built at the bulk's r²SCAN+rVV10 lattice constants. Its lowest layer is held, as is the underside's ending of H. The top's reconstruction and cover were chosen, and weren't tested against others. The dopant was relaxed from the lattice's sites. No other form, such as an interstitial, was searched for. For this record DFT relaxed all but the 24 held atoms of the slab's 132 (Si₁₀₇SbH₂₄), in a periodic cell of 11.53 by 10.87 Å at 90° (1.25 nm²) that is 30 Å high. Any DFT that went into making the slab beforehand, as for its lattice constants, was done in our DFT code, another plane-wave PAW code.", "dft": "Plane-wave PAW DFT in VASP 6.6.1, with a cutoff of 500 eV, a 2×2 mesh of k-points shifted from Γ by 0.5 and 0.5 of a step, Gaussian smearing of 0.02 eV and a dipole correction. Each gas is one molecule in a box, at the same cutoff. The PAW datasets are VASP's H_GW, Sb_GW and Si, whose projectors are applied in real space on slabs. Structures were converged on r²SCAN+rVV10's own forces, to 0.03 eV/Å unless a doubt says otherwise, by our optimiser, in which a learned potential only chooses the next point. Each energy is then a single point from a fresh start, with its total moment held at a whole number. Where a closed shell on a slab had orbitals that polarise easily, or a narrow gap, a start with opposed moments was tried too, and a triplet if that won, if the gap was narrow or, in r²SCAN+rVV10, if one atom had filled and empty levels close together. A molecule with a small gap was tried at other total moments. Other methods began from r²SCAN+rVV10's moments, and on a slab kept an open shell's total. The lowest state is given, and that search can miss a lower one. The values in HSE06-D3(BJ), rev-vdW-DF2 and RPBE are such single points on r²SCAN+rVV10's structures, and not those methods' own minima or saddles. RPBE has no dispersion term, so can put a state that dispersion binds, as it does a large adsorbed molecule, far too high. Short launches in RPBE start each run, seed its spins, and print the charges of r²SCAN+rVV10's orbitals, which they then hold still. Their energies and forces, of which VASP can warn, aren't used.", "search": "Each slab was relaxed by DFT from the built lattice, with no search for rebuilt forms, so a lower form may exist."}, "known_errors": ["This sort of step missed our check against measurements. Against 6 measured segregation enthalpies on Si(001) and Ge(001), r²SCAN+rVV10 was off by 0.29 eV on average (53% of their mean size), and too low in 4. On the same structures the error was 0.30 eV (53%) in HSE06-D3(BJ), 0.26 eV (47%) in rev-vdW-DF2, 0.28 eV (51%) in RPBE. Of 9 differences over 0.3 eV between those cases, r²SCAN+rVV10 had the right sign in 8, and was off by 0.39 eV (72%) on average. The references are all one laboratory's, from growth that may not have reached equilibrium, and no compound was checked. These checks, and any counts of repeated searches, are from calculations in our DFT code, another code. On our DFT code's structures for 81 cases, VASP's barriers and energies differed from that code's by a mean 0.016 eV in r²SCAN+rVV10 (1.4% of their mean size), by 0.009 eV or less in HSE06-D3(BJ) and RPBE (under 1%), and by 0.031 eV in rev-vdW-DF2 (3%). In the 38 quickest of 64 cases that were repeated whole, r²SCAN+rVV10's values differed by a median 0.013 eV (1%). But three of those searches ended with another path or site, and had values up to fourfold, or 1.5 eV, apart.", "In our DFT code, a finer k-mesh moved barriers and reaction energies by under 0.01 eV on average (under 1%), and by 0.17 eV at most.", "Segregation energies can depend more on the k-mesh than that average, where the dopant gives a carrier. A dopant can also give its carrier to the surface's own states, and its energy then needn't have levelled off by the deep reference's layer. Those tests were in our DFT code.", "Energies are electronic ones, extrapolated to no smearing, with no zero-point, thermal or entropy terms and no spin–orbit coupling. They hold for this slab and coverage, and the slab's size wasn't varied for this case."], "values": [{"quantity": "segregation energy to the top atomic layer", "definition": "The neutral slab's energy with the Sb atom there, less that with it in the sixth atomic layer, so it's negative where the shallower site is favoured. There is one Sb atom to 125 Å² of the face, so neither state is the dilute bulk's. In a covered site the Sb atom starts bonded to that site's H.", "eV": {"r²SCAN+rVV10": 0.49, "HSE06-D3(BJ)": 0.57, "rev-vdW-DF2": 0.46, "RPBE": 0.48}, "agreement": "The slab's 3 methods with dispersion agree on the sign, and span 0.11 eV, or 22% of r²SCAN+rVV10's value. RPBE, without dispersion, has the same sign as r²SCAN+rVV10."}, {"quantity": "segregation energy to the second atomic layer", "definition": "As for the value before, at this site.", "eV": {"r²SCAN+rVV10": 0.09, "HSE06-D3(BJ)": 0.12, "rev-vdW-DF2": 0.07, "RPBE": 0.08}, "agreement": "The slab's 3 methods with dispersion agree on the sign, and span 0.05 eV. RPBE, without dispersion, has the same sign as r²SCAN+rVV10."}, {"quantity": "segregation energy to the third atomic layer", "definition": "As for the value before, at this site.", "eV": {"r²SCAN+rVV10": 0.02, "HSE06-D3(BJ)": 0.03, "rev-vdW-DF2": 0.02, "RPBE": 0.02}, "agreement": "The slab's 3 methods with dispersion agree on the sign, and span 0.01 eV."}, {"quantity": "segregation energy to the fourth atomic layer", "definition": "As for the value before, at this site.", "eV": {"r²SCAN+rVV10": -0.01, "HSE06-D3(BJ)": 0.0, "rev-vdW-DF2": -0.01, "RPBE": -0.01}, "agreement": "The slab's 3 methods with dispersion span 0.01 eV."}, {"quantity": "segregation energy to the top atomic layer, with that site's H gone to the gas as ½ H₂", "definition": "The energy of the slab with a bare Sb atom in its top layer and of half a H₂ molecule, less that of the wholly covered slab with the Sb atom in the sixth atomic layer.", "eV": {"r²SCAN+rVV10": -1.17, "HSE06-D3(BJ)": -1.09, "rev-vdW-DF2": -1.17, "RPBE": -1.28}, "agreement": "The slab's 3 methods with dispersion agree on the sign, and span 0.08 eV, or 7% of r²SCAN+rVV10's value. RPBE, without dispersion, has the same sign as r²SCAN+rVV10."}], "notes": ["HSE06-D3(BJ)'s values, and any that build on them, are less sure for the state “Sb in the top atomic layer”, the state “Sb in the second atomic layer”, the state “Sb in the third atomic layer”, the state “Sb in the fourth atomic layer” and the state “Sb in the sixth atomic layer”, where r²SCAN+rVV10's gap is under 0.3 eV, since exact exchange on so few k-points can open a false gap.", "HSE06-D3(BJ)'s exact exchange is on VASP's coarser grid (PRECFOCK = Fast). "], "states": {"about": "All of these are r²SCAN+rVV10's, unless a key names another method. An atom's number is its place in the cell, and a bonded neighbour is any atom within about 1.3 times the sum of the covalent radii, which at a saddle can be a mere contact. An atom's moment is that within its Voronoi cell. A slab's gap and edges are those of the whole thin slab at its k-points, surface states and underside included, so they aren't the material's own. Those points omit Γ, so they can overstate even the slab's gap, and serve only to compare states. Where a molecule has no bound empty level, its LUMO is a state of its box. The dipole is the whole cell's, and is positive where its positive end is on top. Bader's charges are left out where their basins were doubtful, and on a slab with covalent bonds between like atoms, where their signs can mislead. Hirshfeld's are on another scale, and are usually several times smaller. ", "each": [{"state": "Sb in the top atomic layer", "formula": "Si₁₀₇SbH₂₄", "forms_relaxed_by_dft": 1, "bonded_neighbours_Å": {"Sb5": "H131 1.71, Si2 2.57, Si3 2.57, Si17 2.59"}, "hirshfeld_charges_e": {"Sb5": 0.22}, "moments_muB": {"cell": 1.0}, "gap_eV": {"r²SCAN+rVV10": 0.06, "HSE06-D3(BJ)": 0.12}, "band_edges_from_the_vacuum_eV": {"HSE06-D3(BJ)": {"highest_filled": -3.05, "lowest_empty": -2.94}}, "dipole_e_Å": 0.41, "positions_Å": "Si2 3.65 1.23 22.57; Si3 7.88 1.23 22.57; Sb5 5.76 2.69 22.59; Si17 5.76 4.22 20.49; H131 5.76 3.65 24.00"}, {"state": "Sb in the second atomic layer", "formula": "Si₁₀₇SbH₂₄", "forms_relaxed_by_dft": 1, "bonded_neighbours_Å": {"Sb17": "Si21 2.57, Si20 2.57, Si5 2.58, Si29 2.58"}, "hirshfeld_charges_e": {"Sb17": 0.14}, "moments_muB": {"cell": 1.0}, "gap_eV": {"r²SCAN+rVV10": 0.06, "HSE06-D3(BJ)": 0.12}, "band_edges_from_the_vacuum_eV": {"HSE06-D3(BJ)": {"highest_filled": -3.22, "lowest_empty": -3.1}}, "dipole_e_Å": 0.29, "positions_Å": "Si5 5.76 2.51 22.78; Sb17 5.76 4.05 20.70; Si20 3.68 5.56 20.66; Si21 7.84 5.56 20.66; Si29 5.76 2.59 18.57"}, {"state": "Sb in the third atomic layer", "formula": "Si₁₀₇SbH₂₄", "forms_relaxed_by_dft": 1, "bonded_neighbours_Å": {"Sb29": "Si27 2.57, Si26 2.57, Si17 2.57, Si41 2.58"}, "hirshfeld_charges_e": {"Sb29": 0.14}, "moments_muB": {"cell": 1.0}, "gap_eV": {"r²SCAN+rVV10": 0.06, "HSE06-D3(BJ)": 0.13}, "band_edges_from_the_vacuum_eV": {"HSE06-D3(BJ)": {"highest_filled": -3.43, "lowest_empty": -3.3}}, "dipole_e_Å": 0.17, "positions_Å": "Si17 5.76 4.20 20.85; Si26 3.68 1.22 18.74; Si27 7.85 1.23 18.74; Sb29 5.76 2.72 18.75; Si41 5.76 4.20 16.64"}, {"state": "Sb in the fourth atomic layer", "formula": "Si₁₀₇SbH₂₄", "forms_relaxed_by_dft": 1, "bonded_neighbours_Å": {"Sb41": "Si44 2.57, Si45 2.57, Si29 2.57, Si53 2.57"}, "hirshfeld_charges_e": {"Sb41": 0.14}, "moments_muB": {"cell": 1.0}, "gap_eV": {"r²SCAN+rVV10": 0.06, "HSE06-D3(BJ)": 0.13}, "band_edges_from_the_vacuum_eV": {"HSE06-D3(BJ)": {"highest_filled": -3.5, "lowest_empty": -3.37}}, "dipole_e_Å": 0.07, "positions_Å": "Si29 5.75 2.59 18.92; Sb41 5.76 4.07 16.82; Si44 3.67 5.56 16.82; Si45 7.85 5.56 16.82; Si53 5.76 2.59 14.72"}, {"state": "Sb in the sixth atomic layer", "formula": "Si₁₀₇SbH₂₄", "forms_relaxed_by_dft": 1, "bonded_neighbours_Å": {"Sb65": "Si77 2.57, Si68 2.57, Si69 2.57, Si53 2.57"}, "hirshfeld_charges_e": {"Sb65": 0.14}, "moments_muB": {"cell": 1.0}, "gap_eV": {"r²SCAN+rVV10": 0.06, "HSE06-D3(BJ)": 0.13}, "band_edges_from_the_vacuum_eV": {"HSE06-D3(BJ)": {"highest_filled": -3.6, "lowest_empty": -3.47}}, "dipole_e_Å": -0.08, "positions_Å": "Si53 5.76 2.59 15.09; Sb65 5.76 4.08 13.00; Si68 3.67 5.57 12.99; Si69 7.85 5.57 12.99; Si77 5.76 2.59 10.90"}, {"state": "Sb in the top atomic layer, without that site's H", "formula": "Si₁₀₇SbH₂₃", "forms_relaxed_by_dft": 1, "bonded_neighbours_Å": {"Sb5": "Si3 2.58, Si2 2.58, Si17 2.60"}, "hirshfeld_charges_e": {"Sb5": 0.07}, "gap_eV": {"r²SCAN+rVV10": 1.49, "HSE06-D3(BJ)": 1.9}, "band_edges_from_the_vacuum_eV": {"r²SCAN+rVV10": {"highest_filled": -5.05, "lowest_empty": -3.56}, "HSE06-D3(BJ)": {"highest_filled": -5.28, "lowest_empty": -3.38}}, "dipole_e_Å": -0.02, "positions_Å": "Si2 3.80 1.33 22.56; Si3 7.73 1.33 22.56; Sb5 5.77 2.94 23.00; Si17 5.77 4.09 20.65"}, {"state": "H₂ in the gas", "formula": "H₂", "bonded_neighbours_Å": {"H1": "H2 0.74"}, "hirshfeld_charges_e": {"H1": 0.0}, "homo_lumo_gap_eV": {"r²SCAN+rVV10": 10.86, "HSE06-D3(BJ)": 11.46}}]}, "run_times": ["r²SCAN+rVV10 relaxation in VASP, with the learned potential PET-MAD choosing the steps, 6 runs (131 to 132 atoms): 696 to 2,050 s each on 32 vCPUs (AMD EPYC, Intel Xeon).", "r²SCAN+rVV10 single point in VASP, after a rough start in RPBE, 6 runs (131 to 132 atoms): 348 to 1,516 s each on 32 vCPUs (AMD EPYC, Intel Xeon).", "r²SCAN+rVV10 relaxation of a molecule in VASP, with the learned potential PET-MAD choosing the steps (2 atoms): 67 s on 8 vCPUs (AMD EPYC).", "r²SCAN+rVV10 single point of a molecule in VASP, after a rough start in RPBE (2 atoms): 107 s on 8 vCPUs (Intel Xeon).", "rev-vdW-DF2 single point in VASP, after a rough start in RPBE, 6 runs (131 to 132 atoms): 211 to 1,061 s each on 32 vCPUs (AMD EPYC, Intel Xeon).", "RPBE single point in VASP, after a rough start in RPBE, 6 runs (131 to 132 atoms): 149 to 524 s each on 32 vCPUs (AMD EPYC, Intel Xeon).", "HSE06-D3(BJ) single point in VASP, after a rough start in RPBE, 6 runs (131 to 132 atoms): 2,150 to 8,934 s each on 32 vCPUs (AMD EPYC, Intel Xeon).", "rev-vdW-DF2 single point of a molecule in VASP, after a rough start in RPBE (2 atoms): 34 s on 8 vCPUs (AMD EPYC).", "RPBE single point of a molecule in VASP, after a rough start in RPBE (2 atoms): 19 s on 8 vCPUs (AMD EPYC).", "HSE06-D3(BJ) single point of a molecule in VASP, after a rough start in RPBE (2 atoms): 26 s on 8 vCPUs (AMD EPYC)."]}